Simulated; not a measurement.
{"formula": "ZnAs2O4", "space_group": "P4_2/mbc", "property": "effective masses", "method": {"name": "r²SCAN without spin–orbit coupling or phonons, as the bare bands' conductivity masses, averaged over each edge's carriers at 300 K", "program": "The DFT code and BoltzTraP2 26.3.1", "known_error": "In our tests against HSE06 with spin–orbit coupling, r²SCAN's mean masses were 8% off for the electrons of 12 semiconductors and 13% off for the holes of nine, which were mostly too light."}, "notes": ["A carrier's mass is the harmonic mean over directions.", "The distance to the next band is the least at one k-point, among the states within 0.1 eV of the edge.", "The remaining notes are on the crystal's structure and ground state.", "The gap in r²SCAN is typically 20 to 30% too narrow, by our tests."], "structure": {"cell": {"a": 8.404, "c": 5.656}, "sites": [["Zn", "4d", 0, 0.5, 0.25], ["As", "8h", 0.1698, 0.1911, 0], ["O", "8g", 0.1871, 0.6871, 0.25], ["O", "8h", 0.137, 0.3955, 0]], "relaxed_in": "r²SCAN", "starting_structure": "a calculated one from the Alexandria database"}, "values": {"electron_mass_mₑ": 1.0, "electron_masses_by_direction_mₑ": {"in the ab plane": 1.2, "along c": 0.78}, "electron_density_of_states_mass_mₑ": 1.0, "effective_density_of_conduction_states_at_300_K_per_cm3": 2.6e+19, "conduction_bottom_at": "Γ", "distance_to_the_next_conduction_band_eV": 0.25, "hole_mass_mₑ": 1.9, "hole_masses_by_direction_mₑ": {"in the ab plane": 2.4, "along c": 1.3}, "hole_density_of_states_mass_mₑ": 3.8, "effective_density_of_valence_states_at_300_K_per_cm3": 1.9e+20, "valence_top_at": "M", "distance_to_the_next_valence_band_eV": 0.0}, "ground_state": {"method": "r²SCAN", "program": "dft", "energy_above_hull_meV_per_atom": 20, "magnetic_order": "none"}, "notes_on_the_results": {"notes": ["Two bands meet at the valence top, to within 5 meV.", "The remaining notes are on the crystal's structure and ground state.", "The crystal lies 20 meV per atom above another structure of this formula, a measured one (COD 9001071) in space group P2_1/c."]}, "run_times": {"this_property": ["r²SCAN single point with band energies, 6 runs (28 atoms, 24 k-points): from 9 s (bands at 24 k-points) to 41 s (bands at 320 k-points) on 16 vCPUs (AMD EPYC), summing to 2.4 min.", "r²SCAN single point with band energies (28 atoms, 24 k-points, bands at 1 k-point): 13 s on 4 vCPUs (AMD EPYC).", "BoltzTraP2, band interpolation and Boltzmann transport (28 atoms, 8 bands, 321 irreducible k-points): 8 s on 4 vCPUs (AMD EPYC).", "Together these used 40 vCPU-minutes."]}}